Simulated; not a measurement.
{"formula": "In2Ti3S8", "space_group": "C2/m", "property": "plasma frequency and Fermi velocity", "method": {"name": "r²SCAN", "program": "The DFT code and BoltzTraP2 26.3.1", "known_error": "In our tests on 28 metals, its plasma frequencies missed the measured ones by 13% in the median and were mostly too high, most of all in the magnets Fe and FeSn, at 1.7 and 2.6 times the measured."}, "notes": ["BoltzTraP2 interpolated the bands from 2216 irreducible k-points. The sums over the Fermi surface are at 300 K, without spin–orbit coupling. The plasma frequency is Drude's, unscreened. All electrons are taken to have one mean free path λ, which isn't calculated. Correlations that make electrons heavier are left out.", "These are the figures of the magnetic order that is given, and can change much with that order.", "The remaining notes are on the crystal's structure and ground state.", "r²SCAN can give a metal moments that are too large, or that the real one lacks, and can choose the wrong order."], "caution": "Some of these results are doubtful; see the notes after them.", "values": {"plasma_frequency_eV": 0.48, "rms_fermi_velocity_1e5_m_per_s": 1.72, "resistivity_times_mean_free_path_1e-16_ohm_m2": 411, "lowest_plasma_frequency_eV": 0.16, "highest_plasma_frequency_eV": 0.7, "resistivity_times_mean_free_path_along_best_axis_1e-16_ohm_m2": 205, "resistivity_times_mean_free_path_along_worst_axis_1e-16_ohm_m2": null}, "structure": {"cell": {"a": 12.808, "b": 7.315, "c": 6.305, "beta": 109.93}, "sites": [["In", "4i", 0.3161, 0, 0.8618], ["Ti", "2a", 0, 0, 0], ["Ti", "4h", 0, 0.2762, 0.5], ["S", "4i", 0.1076, 0, 0.74], ["S", "4i", 0.3739, 0, 0.2823], ["S", "8j", 0.1147, 0.2248, 0.2664]], "relaxed_in": "r²SCAN", "starting_structure": "a calculated one from the Alexandria database"}, "ground_state": {"method": "r²SCAN", "program": "dft", "energy_above_hull_meV_per_atom": 64, "magnetic_order": "antiferromagnetic"}, "notes_on_the_results": {"notes": ["The plasma frequency is 0.70 eV along b, 0.40 at 10° from c and 0.16 at 10° from the normal to the bc plane, with a root mean square of 0.48. On their own k-mesh, these sums have 0.062 states per eV and atom at the Fermi level.", "The resistivity times λ is 205 × 10⁻¹⁶ Ω m² along b, 501 at 10° from c and 2300 at 10° from the normal to the bc plane, with a harmonic mean of 411. A product of over 999 isn't given as a value, since it is only rough, and the k-mesh's noise can make it far too low.", "A plasma frequency under 0.2 eV may be mostly the k-mesh's noise.", "In this method it has few carriers, whose number rests on a slight overlap of the bands, so these figures are only rough.", "The remaining notes are on the crystal's structure and ground state.", "The ground state's bands, in r²SCAN, touch or overlap only slightly, and that functional can close a real gap."]}, "run_times": {"this_property": ["r²SCAN single point with band energies, 14 runs (26 atoms, 192 k-points, spin-polarised): from 1.8 min (bands at 48 k-points) to 5.3 min (bands at 443 k-points) on 16 vCPUs (Intel Xeon), summing to 46 min.", "BoltzTraP2, band interpolation and Boltzmann transport, 5 runs (26 atoms, 12 bands): from 2 s (120 irreducible k-points) to 26 s (2,216 irreducible k-points) on 4 vCPUs (AMD EPYC), summing to 40 s.", "Together these used 12 vCPU-hours."]}}